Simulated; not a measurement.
{"formula": "NaZr2(PO4)3", "space_group": "R-3c", "property": "refractive index and optical absorption", "method": {"name": "r²SCAN by independent particles, moved to HSE06's gap, without excitons, local fields, phonons or spin–orbit coupling", "program": "dft", "known_error": "In our tests on 54 crystals with direct gaps over 1.2 eV, it missed the refractive index measured below the gap by 3% on average, while Abbe numbers were about a quarter too high, and absorption near the edge was often only half the measured."}, "notes": ["The onsets share the error of HSE06's gap. In our tests on 19 crystals other than halides to which it gave over 6 eV, HSE06 missed the measured gap, mostly an edge of absorption, by 0.65 eV on average, and was usually too narrow.", "The remaining notes are on the crystal's structure and ground state.", "The gap in r²SCAN is typically 20 to 30% too narrow, by our tests."], "structure": {"cell": {"a": 8.857, "c": 22.667}, "sites": [["Na", "6b", 0, 0, 0], ["Zr", "12c", 0, 0, 0.1447], ["P", "18e", 0.2917, 0, 0.25], ["O", "36f", 0.0117, 0.1985, 0.1947], ["O", "36f", 0.0231, 0.1934, 0.9145]], "relaxed_in": "r²SCAN", "starting_structure": "a measured one from the Crystallography Open Database"}, "values": {"refractive_index_at_long_wavelengths": 1.65, "electronic_permittivity": 2.72, "refractive_index_at_589_nm": 1.67, "refractive_index_at_589_nm_by_polarisation": {"across c": 1.66, "along c": 1.68}, "birefringence_at_long_wavelengths": 0.012, "birefringence_at_589_nm": 0.013, "abbe_number": 49, "onset_of_direct_absorption_at_1_per_μm_eV": 6.47, "onset_above_band_gap_eV": 0.27, "onset_of_direct_absorption_at_10_per_μm_eV": 6.63, "direct_absorption_at_589_nm_per_μm": 0, "efficiency_of_an_ideal_solar_cell_0.5_μm_thick_by_direct_absorption_percent": 0.0}, "ground_state": {"method": "r²SCAN", "program": "dft", "energy_above_hull_meV_per_atom": 0, "magnetic_order": "none"}, "notes_on_the_results": {"notes": ["Every transition is moved up by 1.22 eV, which makes the least direct gap 6.20 eV, as in HSE06. That is also its band gap.", "The transition across r²SCAN's least direct gap, at Γ, is forbidden or nearly so: its Kane energy 2|p|²/m is under 0.01 eV. The first transition at that point whose mean Kane energy is 1 eV or more lies 0.42 eV higher.", "Some polarisation reaches 1 per μm at 6.45 eV, and at 6.55 eV all of them do, a spread of 0.10 eV. By axis, it is first reached at 6.45 eV across c and 6.55 eV along c.", "Up to 13 eV, the mean ε₂, smoothed, has peaks of 4.1 at 7.3 eV, 1.8 at 8.8 eV and 3.1 at 12.5 eV."]}, "run_times": {"this_property": ["HSE06 single point with band energies (36 atoms, 16 k-points, bands at 2 k-points): 37 s on 16 vCPUs (AMD EPYC).", "r²SCAN single point with independent-particle optics, 2 runs (36 atoms, 50 k-points): 39 s (1 k-point for the optics, 89 empty bands) and 14 min (129 empty bands) on 4 vCPUs (AMD EPYC).", "Together these used 68 vCPU-minutes."]}}